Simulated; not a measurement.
{"formula": "Fe3O4", "space_group": "Fd-3m", "property": "the elastic constants, and the bulk, shear and Young's moduli", "method": {"name": "small strains, starting from the crystal as relaxed in r²SCAN+D3", "program": "our DFT code", "run_in": "r²SCAN+D3", "as_run": ["Our DFT code strained the relaxed crystal, in r²SCAN+D3."], "in_general": "The cell is strained slightly along each independent direction, its atoms are relaxed, and the elastic constants are read from the stresses, in the ground state's own method and magnetic order. The moduli are Hill's means for a dense polycrystal at 0 K. They say how a perfect crystal gives at first, and nothing of when it yields or breaks. Our DFT code, VASP or ABINIT gives the forces and stresses, and our own scripts fit the constants to them. Outside our DFT code they also relax the atoms, and they correct VASP's stress for its cutoff.", "caveats": ["The ground state's runs didn't search the filling of the open d or f shell, so a state of lower energy, perhaps with a gap, may have been missed."]}, "notes": ["Our DFT code strained the relaxed crystal, in r²SCAN+D3."], "caution": "Some of these results are doubtful; see the notes after them.", "structure": {"origin_choice": 2, "cell": {"a": 8.334}, "sites": [["Fe", "8a", 0.125, 0.125, 0.125], ["Fe", "16d", 0.5, 0.5, 0.5], ["O", "32e", 0.2547, 0.2547, 0.2547]], "relaxed_in": "r²SCAN+D3", "starting_structure": "a measured one from the Crystallography Open Database"}, "values": {"bulk_modulus_in_GPa": null, "shear_modulus_in_GPa": null, "Young's_modulus_in_GPa": null}, "notes_on_the_results": {"notes": ["Stiffness: no result. A strained cell's electrons did not reach self-consistency."], "on_the_method": {"caveats": ["D3's coefficients change steeply with this crystal's size, which may have given it a false cell, energy, modulus or magnetic order."]}}, "run_times": {"this_calculation": ["Our DFT code, r²SCAN+D3 relaxation in a fixed cell for the elastic constants (14 atoms, 12×12×12 k-mesh, spin-polarised, 6 steps): 5.5 min on 16 vCPUs (AMD EPYC).", "Our DFT code, r²SCAN+D3 relaxation in a fixed cell for the elastic constants, with its SCF unconverged, 4 runs (14 atoms, 12×12×12 k-mesh, spin-polarised): from 3.7 min to 14 min on 16 vCPUs, summing to 39 min.", "Together these used 12 vCPU-hours."]}}